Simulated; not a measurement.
{"formula": "LaZn3As3", "space_group": "P6_3/mmc", "property": "phonon spectrum", "method": {"name": "harmonic phonons by finite displacements in r²SCAN", "program": "Our DFT code for the forces and phonopy 4.13 for the interpolation, with our own scripts for the force constants and sums", "known_error": "In our tests of r²SCAN, 11 of 136 crystals with a measured structure had an imaginary mode, and in 7 crystals whose lowest mode was at 20i to 73i cm⁻¹, VASP's lay within 9 cm⁻¹ of it."}, "notes": ["The force constants are from frozen waves at 4 distinct wavevectors, on a superlattice that is at least 8 Å across.", "The LO–TO splitting is from Born charges and ε∞ found by perturbation theory in our DFT code with r²SCAN.", "The optical frequencies at Γ are without the shift of the longitudinal modes.", "The zone's boundary is listed only where a wave doubles the cell.", "The dispersion's lines are in the reciprocal axes of the conventional cell, and run from Γ up to the wave that doubles the primitive cell. A point with * is interpolated, which is least sure for the lowest branches, and can make a real mode imaginary. At ζ = 0 the longitudinal modes have their shift for that direction. On a superlattice under 10 Å across, a low mode with * can be off by half or more, as one was in our test of HfVGe.", "A negative frequency is an imaginary one."], "caution": "Some of these results are doubtful; see the notes after them.", "structure": {"cell": {"a": 4.186, "c": 20.756}, "sites": [["La", "2a", 0, 0, 0], ["Zn", "2c", "1/3", "2/3", 0.25], ["Zn", "4f", "1/3", "2/3", 0.6303], ["As", "2d", "1/3", "2/3", 0.75], ["As", "4f", "1/3", "2/3", 0.0891]], "relaxed_in": "r²SCAN", "starting_structure": "a guess, made by putting other elements into another crystal's structure, and relaxing or resizing it with learned potentials"}, "values": {"has_imaginary_modes": true, "most_imaginary_frequency_cm-1": -27, "most_imaginary_at": "Γ", "highest_frequency_cm-1": 257, "optical_frequencies_at_gamma_cm-1": [-27, -27, -25, -25, 28, 28, 40, 48, 64, 64, 71, 72, 72, 80, 96, 96, 97, 97, 129, 142, 151, 169, 177, 179, 179, 179, 179, 184, 184, 184, 184, 186, 192, 231, 244, 248, 248, 248, 248], "highest_longitudinal_frequency_at_gamma_cm-1": 257, "frequencies_at_zone_boundary_cm-1": {"A": [-26, -26, -26, -26, 18, 18, 18, 18, 35, 35, 52, 52, 68, 68, 68, 68, 96, 96, 96, 96, 107, 107, 158, 158, 179, 179, 179, 179, 183, 183, 184, 184, 184, 184, 191, 191, 244, 244, 248, 248, 248, 248], "M": [47, 47, 54, 55, 66, 72, 73, 80, 81, 83, 86, 89, 95, 99, 101, 104, 120, 133, 136, 138, 149, 150, 154, 154, 171, 173, 180, 180, 182, 182, 182, 184, 192, 198, 199, 202, 214, 215, 222, 222, 248, 248], "L": [47, 47, 55, 55, 69, 69, 75, 75, 85, 85, 86, 86, 98, 98, 100, 100, 128, 128, 136, 136, 150, 150, 154, 154, 172, 172, 180, 180, 182, 182, 183, 183, 195, 195, 202, 202, 214, 214, 222, 222, 248, 248]}, "dispersion_cm-1": {"(ζ, 0, 0)": {"ζ = 0": [-27, -27, -25, -25, 0, 0, 0, 28, 28, 40, 48, 64, 64, 71, 72, 72, 80, 95, 97, 97, 97, 129, 142, 151, 169, 177, 179, 179, 179, 184, 184, 184, 184, 186, 192, 211, 231, 244, 248, 248, 248, 257], "ζ = 1/4*": [30, 30, 42, 45, 52, 57, 62, 66, 69, 72, 80, 91, 94, 96, 96, 98, 105, 108, 112, 117, 118, 129, 147, 148, 153, 155, 162, 168, 179, 179, 183, 184, 192, 196, 201, 210, 220, 226, 247, 248, 248, 248], "ζ = 1/2": [47, 47, 54, 55, 66, 72, 73, 80, 81, 83, 86, 89, 95, 99, 101, 104, 120, 133, 136, 138, 149, 150, 154, 154, 171, 173, 180, 180, 182, 182, 182, 184, 192, 198, 199, 202, 214, 215, 222, 222, 248, 248]}, "(ζ, ζ, 0)": {"ζ = 0": [-27, -27, -25, -25, 0, 0, 0, 28, 28, 40, 48, 64, 64, 71, 72, 72, 80, 95, 97, 97, 97, 129, 142, 151, 169, 177, 179, 179, 179, 184, 184, 184, 184, 186, 192, 211, 231, 244, 248, 248, 248, 257], "ζ = 1/3*": [55, 55, 73, 73, 82, 82, 88, 88, 93, 93, 99, 99, 105, 107, 113, 116, 138, 138, 139, 139, 142, 142, 151, 151, 154, 154, 185, 185, 186, 186, 190, 190, 193, 194, 196, 196, 199, 199, 212, 212, 254, 254], "ζ = 1/2": [47, 47, 54, 55, 66, 72, 73, 80, 81, 83, 86, 89, 95, 99, 101, 104, 120, 133, 136, 138, 149, 150, 154, 154, 171, 173, 180, 180, 182, 182, 182, 184, 192, 198, 199, 202, 214, 215, 222, 222, 248, 248]}, "(0, 0, ζ)": {"ζ = 0": [-27, -27, -25, -25, 0, 0, 0, 28, 28, 48, 51, 64, 64, 71, 72, 72, 80, 95, 95, 97, 97, 129, 142, 169, 177, 179, 179, 179, 179, 184, 184, 184, 184, 186, 191, 192, 244, 244, 248, 248, 248, 248], "ζ = 1/4*": [-27, -27, -25, -25, 9, 9, 18, 25, 25, 46, 51, 60, 65, 65, 71, 71, 92, 96, 96, 97, 97, 121, 149, 165, 179, 179, 179, 179, 180, 184, 184, 184, 184, 185, 191, 192, 244, 244, 248, 248, 248, 248], "ζ = 1/2": [-26, -26, -26, -26, 18, 18, 18, 18, 35, 35, 52, 52, 68, 68, 68, 68, 96, 96, 96, 96, 107, 107, 158, 158, 179, 179, 179, 179, 183, 183, 184, 184, 184, 184, 191, 191, 244, 244, 248, 248, 248, 248]}}, "density_of_states": {"bin_width_cm-1": 20, "percent_of_modes": [0, 2, 8, 10, 15, 7, 7, 11, 7, 16, 7, 3, 7], "percent_imaginary": 0.4}, "mean_frequency_cm-1": null, "zero_point_energy_meV_per_atom": null, "vibrational_entropy_J_per_K_mol_atoms": null, "isochoric_heat_capacity_J_per_K_mol_atoms": null}, "ground_state": {"method": "r²SCAN", "program": "our DFT code", "energy_above_hull_meV_per_atom": 11, "magnetic_order": "none"}, "notes_on_the_results": {"notes": ["There are imaginary modes at 2 of the 4 wavevectors that were calculated. The lowest calculated mode is 27i cm⁻¹ at Γ. It has 52% of its kinetic energy on As and 42% on Zn, and moves the atoms mostly perpendicular to c. So the crystal would distort at 0 K, unless zero-point motion prevents it. Heat can make such a structure stable, which harmonic phonons can't show.", "The sums over the modes don't count as values, since they need every mode to be real. With every imaginary mode, which is 0.4% of all, taken as a real one of the same size, the sums over the zone give a mean frequency of 139 cm⁻¹, a zero-point energy of 25.8 meV per atom, and at 298 K an entropy of 38.6 and a heat capacity of 23.9 J/(K·mol of atoms).", "The remaining notes are on the crystal's structure and ground state.", "The crystal lies 11 meV per atom above another structure of this formula, one built by analogy with a form of PuZn₃As₃, in space group R-3.", "Another structure of this formula, a measured one (COD 4326722) in space group Pnma, lies 8 meV per atom below the crystal.", "In r²SCAN, a gap as narrow as this crystal's is often half the real one, or less."]}, "run_times": {"this_property": ["Our DFT code, r²SCAN single point (14 atoms, 200 k-points): 59 s on 4 vCPUs (Intel Xeon).", "Our DFT code, r²SCAN single point, 29 runs: from 37 s (14 atoms, 200 k-points) to 3.4 min (28 atoms, 100 k-points) on 16 vCPUs (Intel Xeon), summing to 57 min.", "Our DFT code, r²SCAN DFPT permittivity and Born charges with their ground state (14 atoms, 128 k-points, 338-point k-mesh for the density and further k-points of its own for the field's response): 5.0 min on 16 vCPUs (Intel Xeon).", "phonopy, phonon spectrum and thermal properties from given force constants (14 atoms): 7 s on 4 vCPUs (Intel Xeon).", "phonopy, phonon density of states from given force constants (14 atoms): 4 s on 4 vCPUs (Intel Xeon).", "phonopy, phonon dispersion from given force constants (14 atoms): 2 s on 4 vCPUs (Intel Xeon).", "Together these used 17 vCPU-hours."]}}